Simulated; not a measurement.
{"formula": "Na3WO4Cl", "space_group": "P4/nmm", "property": "relaxed structure and ground state", "method": {"name": "r²SCAN", "program": "ABINIT 10.8.3", "in_general": "The crystal is relaxed with density functional theory in ABINIT, a plane-wave PAW code, using r²SCAN, a meta-GGA functional, with spin. DFT starts from a learned potential's guess (PET-MAD or PET-OMat) where that lies near the starting structure, and from the starting structure too where the guess goes far. A few collinear magnetic orders are tried wherever a moment survives, and the relaxation keeps the starting symmetry unless such an order lowers it. All this is at 0 K, for perfectly ordered crystals, without zero-point energy, spin–orbit coupling, a Hubbard U or long-range dispersion forces. ABINIT's PAW files are the JTH set, which was made with PBE.", "caveats": ["With this program's PAW files, the formation energies of some oxides, nitrides and fluorides lay 0.04 to 0.07 eV per atom from another program's in tests."]}, "values": {"volume_Å3_per_atom": 16.58, "density_g_per_cm3": 3.92, "formation_energy_eV_per_atom": -2.264, "band_gap_eV": 5.27, "least_direct_gap_eV": 5.29, "magnetic_order": "none"}, "structure": {"origin_choice": 2, "cell": {"a": 7.487, "c": 5.325}, "sites": [["Na", "2c", 0.25, 0.25, 0.3541], ["Na", "4d", 0, 0, 0], ["W", "2b", 0.75, 0.25, 0.5], ["O", "8i", 0.25, 0.5594, 0.2983], ["Cl", "2c", 0.25, 0.25, 0.8395]], "relaxed_in": "r²SCAN", "starting_structure": "a measured one from the Crystallography Open Database", "before_relaxation": {"space_group": "P4/nmm", "origin_choice": 2, "cell": {"a": 7.518, "c": 5.36}, "sites": [["Na", "2c", 0.25, 0.25, 0.3603], ["Na", "4d", 0, 0, 0], ["W", "2b", 0.75, 0.25, 0.5], ["O", "8i", 0.25, 0.5611, 0.3019], ["Cl", "2c", 0.25, 0.25, 0.8435]]}}, "measured": ["Measured at an unlisted temperature: a = 7.518 Å and c = 5.360 Å (Han et al., Journal of Solid State Chemistry, 2016; COD 1561544). The relaxed volume is 1.5% smaller. In the measured cell, the relaxed fractional coordinates put every atom within 0.04 Å of its measured place."], "notes_on_the_results": {"notes": ["Relaxed Na₃WO₄Cl: space group P4/nmm, 18 atoms in the primitive cell, 16.58 Å³ per atom, 3.92 g/cm³", "Neighbours: Na1 has 4 O at 2.34 Å and 2 Cl at 2.59 and 2.74 Å [NaO₄Cl₂ octahedron, angles 83 to 97°]. Na2 has 4 O at 2.49 Å and 2 Cl at 2.78 Å [NaO₄Cl₂ octahedron, angles 79 to 101°]. W has 4 O at 1.79 Å [WO₄ tetrahedron]. O has 1 W at 1.79 Å and 3 Na (1 at 2.34 and 2 at 2.49 Å). Cl has 6 Na (1 at 2.59, 1 at 2.74 and 4 at 2.78 Å). The shortest Na–Na distance is 3.25 Å and Na–W 3.75 Å.", "Formation energy: −2.264 eV per atom, from bcc Na (space group Im-3m), bcc W (space group Im-3m), O₂ molecules and Cl₂ molecules.", "Magnetism: no moments survive from a start with parallel spins.", "Band gap (r²SCAN): 5.27 eV, indirect, from A to Γ. The least direct gap is 5.29 eV, at Γ."]}, "run_times": {"this_calculation": ["ABINIT, r²SCAN single point, 2 runs (18 atoms): 4.2 min (16 k-points, spin-polarised, light settings) and 4.2 min (72 k-points) on 16 vCPUs (AMD EPYC).", "The learned potential PET-OMat, finite-difference Hessian to precondition DFT's relaxation (18 atoms): 10 s on 4 vCPUs (AMD EPYC).", "ABINIT, r²SCAN relaxation (18 atoms, 16 k-points, 3 steps): 7.3 min on 16 vCPUs (AMD EPYC).", "ABINIT, r²SCAN single point with band energies (18 atoms, 45 k-points, bands at 62 k-points): 5.7 min on 16 vCPUs (AMD EPYC).", "Together these used 5.7 vCPU-hours."]}}